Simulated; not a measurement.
{"formula": "Sr2CoTiO6", "space_group": "Fm-3m", "property": "dielectric response", "method": {"name": "r²SCAN+U (U = 2.3 eV on Co and 1.4 eV on Ti) finite displacements for the vibrations and the Born charges, by forces and Berry phases, and HSE06 perturbation theory for the electronic permittivity, at 0 K, in its magnetic order and averaged over that order's domains", "program": "dft", "known_error": "In our tests of this method on magnetic insulators in which HSE06 gave a value, most of them with a U, the electronic permittivity was typically 5% from the measured one (12 crystals, whose mean errors reached 10%), and the static one typically 7% (15, many measured at room temperature, whose mean errors reached 21%)."}, "notes": ["Perturbation theory here doesn't take r²SCAN with spin, so the electronic permittivity is HSE06's, on the same structure.", "The indices and the reflectance, at normal incidence, hold well below the gap and above the vibrations, and the polarisability is by Clausius and Mossotti's relation.", "Tensors have x along a and y in the plane of a and b, and a Born tensor is that of the atom at its site's listed position, with a row for each direction of the field.", "The listed frequencies are harmonic, at Γ and transverse, with each degenerate set given once. Stability away from Γ wasn't calculated.", "The remaining notes are on the crystal's structure and ground state.", "In our tests on oxides, the gap in r²SCAN with a U missed measured ones by 0.5 eV on average, and was about as often too wide as too narrow.", "r²SCAN+U can choose the wrong magnetic order, or give one to a crystal that really has none."], "caution": "Some of these results are doubtful; see the notes after them.", "structure": {"cell": {"a": 7.657}, "sites": [["Sr", "8c", 0.25, 0.25, 0.25], ["Co", "4a", 0, 0, 0], ["Ti", "4b", 0.5, 0.5, 0.5], ["O", "24e", 0.2455, 0, 0]], "relaxed_in": "r²SCAN+U (U = 2.3 eV on Co and 1.4 eV on Ti)", "starting_structure": "a calculated one from the Alexandria database"}, "values": {"static_permittivity": 57.6, "electronic_permittivity": 6.82, "ionic_permittivity": 50.8, "refractive_index": 2.61, "principal_refractive_indices": [2.612, 2.612, 2.612], "birefringence": 0.0, "reflectance_below_the_gap": 0.199, "electronic_polarisability_Å3_per_formula_unit": 17.7, "static_permittivity_tensor": [[57.6, 0, 0], [0, 57.6, 0], [0, 0, 57.6]], "electronic_permittivity_tensor": [[6.82, 0, 0], [0, 6.82, 0], [0, 0, 6.82]], "born_charges_e": [{"site": "Sr", "mean": 2.52}, {"site": "Co", "mean": 5.1}, {"site": "Ti", "mean": 8.57}, {"site": "O", "mean": -3.12, "tensor": [[-6.01, 0, 0], [0, -1.67, 0], [0, 0, -1.67]]}], "infrared_active_frequencies_cm-1": [170, 238, 421, 532], "permittivity_that_each_adds": [12.3, 35.5, 0.17, 2.87], "other_optical_frequencies_cm-1": [82, 155, 301, 430, 472, 792], "highest_polar_longitudinal_frequency_cm-1": 780}, "ground_state": {"method": "r²SCAN+U", "program": "dft", "energy_above_hull_meV_per_atom": 39, "magnetic_order": "antiferromagnetic"}, "notes_on_the_results": {"notes": ["Of the 50.8 that the ions add to the mean permittivity, 35.5 comes from the vibration at 238 cm⁻¹ (kinetic energy 62% Ti and 30% O) and 12.3 from that at 170 cm⁻¹ (52% Sr, 33% O and 12% Co). The polar vibrations' mean frequency, weighted by what each adds and taken over inverse squares, is 219 cm⁻¹.", "The lowest optical vibration's kinetic energy is 100% O, and the highest one's 100% O.", "Where the gap without exact exchange is narrow or closed, as it is here, HSE06's electronic permittivity can be far off.", "Whether it has a gap depends on its magnetic state, since it is a metal in at least one other that was tried.", "The structure's symmetry forbids piezoelectricity.", "A comparison in PBEsol, with a U of 3.32 eV on Co, on the crystal relaxed again, gave no result. One of its runs stopped before its end. That relaxation, and any run in PBEsol with phonons or Berry phases, count in this record's times, but not in its values."]}, "run_times": {"this_property": ["r²SCAN+U finite-difference Γ-point phonons with their ground state (20 atoms, 108 k-points, spin-polarised): 26 min on 16 vCPUs (Intel Xeon).", "r²SCAN+U single point with Berry-phase polarisation, 19 runs (20 atoms, 7×7×7 k-mesh, spin-polarised): 53 s to 3.4 min each on 16 vCPUs (Intel Xeon), summing to 46 min.", "HSE06 single point (20 atoms, 32 k-points, spin-polarised): 21 min on 16 vCPUs (Intel Xeon).", "HSE06 DFPT permittivity and Born charges with their ground state (20 atoms, 32 k-points, further k-points of its own for the field's response, spin-polarised): 27 min on 32 vCPUs (Intel Xeon).", "PBEsol+U single point, 12 runs (20 atoms, spin-polarised): from 15 s to 45 s (both of those: 50 k-points) on 4 vCPUs, summing to 5.3 min.", "PBEsol+U single point (20 atoms, 192 k-points, spin-polarised): 35 s on 16 vCPUs (Intel Xeon).", "PBEsol+U search for the lowest filling of the orbitals, 2 runs (20 atoms, 15 k-points, spin-polarised, light settings): 20 s to 4.0 min each on 4 vCPUs (Intel Xeon).", "PBEsol+U relaxation, 2 runs (20 atoms, spin-polarised): 59 s (192 k-points, 2 steps) and 91 s (81 k-points, 12 steps) on 16 vCPUs (Intel Xeon).", "PBEsol+U single point with band energies, 2 runs (20 atoms, 192 k-points, spin-polarised): 49 s (bands at 7 k-points) and 72 s (bands at 284 k-points) on 16 vCPUs (Intel Xeon).", "PBEsol+U DFPT Γ-point phonons, permittivity and Born charges with their ground state, unfinished (20 atoms, 192 k-points, spin-polarised): 5.0 h on 16 vCPUs (Intel Xeon).", "Together these used 121 vCPU-hours."]}}